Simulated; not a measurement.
{"formula": "FeGe2", "space_group": "I4/mcm", "property": "shifts of the vibrations at Γ with pressure", "method": {"name": "harmonic modes at Γ, from force constants by displacements in r²SCAN, in cells with 2% less and more volume, with the shape and atoms relaxed, in the same magnetic order", "program": "The DFT code, with our own scripts for the modes and their slopes", "known_error": "In our only test on a metal, Sb, the slope was nearly twice the measured one, while in 14 insulators without moments, half of 62 measured slopes, all under 10 cm⁻¹ per GPa, were met within 0.4."}, "notes": ["A Grüneisen parameter is −d ln ν/d ln V, and a slope is that times the frequency over the bulk modulus, both at zero pressure and 0 K.", "In our tests, two codes' Grüneisen parameters differed by up to 0.15 for lines above 170 cm⁻¹, and mostly by up to 0.4 for those from 90 to 150, and none under 90 was compared. For a line near 90 cm⁻¹ that pressure softens fast, they were −5.9 and −4.4.", "The k-points can move a metal's low modes far: in our tests a denser mesh raised one by half in one metal, and made a large imaginary one real in another.", "The remaining notes are on the crystal's structure and ground state.", "r²SCAN puts the magnetic metals Cr, Fe and Co too low in energy beside many of their compounds, so one that has been made can seem unstable, most of all where that element is among its competing phases.", "r²SCAN can give a metal moments that are too large, or that the real one lacks, and can choose the wrong order."], "caution": "Some of these results are doubtful; see the notes after them.", "structure": {"cell": {"a": 5.911, "c": 4.918}, "sites": [["Fe", "4a", 0, 0, 0.25], ["Ge", "8h", 0.1546, 0.6546, 0]], "relaxed_in": "r²SCAN", "starting_structure": "a calculated one from the Materials Project"}, "values": {"highest_mode_slope_cm-1_per_GPa": 4.7, "highest_mode_gruneisen_parameter": 1.83, "least_gruneisen_parameter_of_modes_from_50_cm-1": 1.02, "modes": [{"frequency_cm-1": 136, "symmetry": "B1u", "allowed_in": "neither Raman nor infrared", "gruneisen_parameter": 2.1, "slope_cm-1_per_GPa": 2.5, "kinetic_energy_and_motion": "Ge 100%; stretches Ge–Ge"}, {"frequency_cm-1": 143, "symmetry": "Eu", "allowed_in": "infrared", "gruneisen_parameter": 1.6, "slope_cm-1_per_GPa": 2.0, "kinetic_energy_and_motion": "Ge 88%"}, {"frequency_cm-1": 149, "symmetry": "Eg", "allowed_in": "Raman", "gruneisen_parameter": 1.7, "slope_cm-1_per_GPa": 2.2, "kinetic_energy_and_motion": "Ge 98%; stretches Ge–Ge"}, {"frequency_cm-1": 152, "symmetry": "A2u", "allowed_in": "infrared", "gruneisen_parameter": 2.4, "slope_cm-1_per_GPa": 3.2, "kinetic_energy_and_motion": "Fe 72%, Ge 28%; stretches Fe–Ge"}, {"frequency_cm-1": 175, "symmetry": "B1g", "allowed_in": "Raman", "gruneisen_parameter": 1.69, "slope_cm-1_per_GPa": 2.6, "kinetic_energy_and_motion": "Ge 100%"}, {"frequency_cm-1": 185, "symmetry": "A2g", "allowed_in": "neither Raman nor infrared", "gruneisen_parameter": 1.02, "slope_cm-1_per_GPa": 1.6, "kinetic_energy_and_motion": "Ge 92%"}, {"frequency_cm-1": 208, "symmetry": "A1g", "allowed_in": "Raman", "gruneisen_parameter": 1.88, "slope_cm-1_per_GPa": 3.4, "kinetic_energy_and_motion": "Ge 100%; stretches Ge–Ge"}, {"frequency_cm-1": 214, "symmetry": "B2g", "allowed_in": "Raman", "gruneisen_parameter": 1.99, "slope_cm-1_per_GPa": 3.7, "kinetic_energy_and_motion": "Ge 100%; stretches Ge–Ge"}, {"frequency_cm-1": 234, "symmetry": "Eg", "allowed_in": "Raman", "gruneisen_parameter": 1.94, "slope_cm-1_per_GPa": 3.9, "kinetic_energy_and_motion": "Fe 98%; stretches Fe–Ge"}, {"frequency_cm-1": 242, "symmetry": "Eu", "allowed_in": "infrared", "gruneisen_parameter": 2.31, "slope_cm-1_per_GPa": 4.8, "kinetic_energy_and_motion": "Fe 60%, Ge 40%; stretches Fe–Ge"}, {"frequency_cm-1": 295, "symmetry": "A2g", "allowed_in": "neither Raman nor infrared", "gruneisen_parameter": 1.83, "slope_cm-1_per_GPa": 4.7, "kinetic_energy_and_motion": "Fe 92%; stretches Fe–Ge"}], "bulk_modulus_GPa": 116, "percent_change_of_axes_for_1_percent_of_volume": {"a": 0.34, "c": 0.32}}, "ground_state": {"method": "r²SCAN", "program": "dft", "energy_above_hull_meV_per_atom": 130, "magnetic_order": "antiferromagnetic"}, "notes_on_the_results": {"notes": ["If it's really a metal, free electrons largely hide the infrared lines.", "A separate calculation of its harmonic spectrum, by frozen waves, found no imaginary mode at its own wavevectors."]}, "run_times": {"this_property": ["r²SCAN relaxation in a fixed cell, 5 runs (12 atoms, 490 k-points, spin-polarised): from 11 s (1 step) to 16 s (2 steps) on 16 vCPUs (AMD EPYC), summing to 70 s.", "r²SCAN finite-difference Γ-point phonons with their ground state, 3 runs (12 atoms, 490 k-points, spin-polarised): 7.4 to 8.6 min each on 16 vCPUs (AMD EPYC), summing to 24 min.", "Together these used 6.7 vCPU-hours."]}}